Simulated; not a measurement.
{"material": "Pd(001) on BaO-ended BaZrO₃(001) (cubic perovskite structure)", "family": "metal films on oxides and halides", "design": {"metal": "Pd(001)", "substrate": "BaZrO3(001):BaO"}, "interface": "Pd(001) on BaO-ended BaZrO₃(001) (cubic perovskite structure)", "metal_structure": "fcc", "model": "A clean film on a clean face, at 0 K. It is strained to a common cell with at least six of its atoms to a layer, and never to a smaller one or a multiple of that, even where the two lattices match, so it usually meets the face at many different sites. The work of adhesion is the work to part them, or twice the metal's surface energy if that is less. The contact angle follows from it by the Young–Dupré equation.", "method": "r²SCAN+rVV10 with PAW at 450 eV, in the DFT code. The learned potential PET-MAD searched for the face's reconstruction and the film's placing, and DFT relaxed the lowest that it found, with the ceramic's lower half held and the film's outer layers rigid. There is no dipole correction. Each material's crystal and surface energy, and an insulator's band edges, were calculated once beforehand, and aren't among this design's timed runs.", "check_against_measurements": {"summary": "The work of adhesion was compared with published wetting, mostly read at second hand (Harding 1970, Ogino 1973, Li 1992, Gladkikh 2015, and others). Nearly all is of liquid drops, whose works were divided by 0.78, the median ratio of the liquids' measured tensions to the calculated surface energies. On 46 pairs, changes were 0.73 J/m² off, against 0.84 for predicting none, but changes of substrate alone were no better than predicting none, and Fe, Co and Ni on silica came out about 1 J/m² too low. So the least change is supported only for a change of metal. A single contact angle, fitted to all pairs, does better, at 0.60. Pairs that reacted in the laboratory were left out, though some are allowed here, such as Ti on MgO. The angle was not scored, and the height and the barrier are unchecked. Three pairs that were found later, on Y₂O₃ and BaTiO₃, were missed by 0.4 to 0.6 J/m², and leave those figures nearly as they are. Only 16 of the listed crystals were compared, so the rest are unchecked, as are films of Sb, Bi and compounds.", "properties": {"work of adhesion": {"bar": "missed, with an error in a change of 0.73 J/m² where at most 0.45 was allowed, and 73% of signs right where 80% were needed", "least_change_taken_as_resolved": "0.8 J/m²"}}, "failed": {"a work of adhesion's change between two substrates": "an error in a change of 0.68 J/m², against a bar of 0.45 and 0.60 for predicting no change"}}, "work_of_adhesion_J_per_m2": 1.18, "work_to_part_J_per_m2": 1.18, "work_to_part_before_sides_relax_J_per_m2": 1.5, "work_to_part_by_PET_MAD_J_per_m2": 0.87, "given_back_as_sides_relax_J_per_m2": {"film": 0.28, "ceramic": 0.04}, "contact_angle_degrees": 116, "metal_surface_energy_J_per_m2": 2.1, "ceramic_surface_energy_mean_of_both_faces_J_per_m2": 1.36, "first_layer_above_highest_ceramic_atom_angstrom": 2.37, "first_layer_to_nearest_ceramic_atom": {"Pd–Ba": {"least_angstrom": 2.83, "mean_angstrom": 3.1, "film_atoms": 9, "film_atoms_near_the_least": 5, "near_means_within_angstrom": 0.35}, "Pd–O": {"least_angstrom": 2.17, "mean_angstrom": 2.95, "film_atoms": 9, "film_atoms_near_the_least": 4, "near_means_within_angstrom": 0.35}, "Pd–Zr": {"least_angstrom": 4.21, "mean_angstrom": 4.78, "film_atoms": 9, "film_atoms_near_the_least": 4, "near_means_within_angstrom": 0.35}}, "in_the_top_angstrom_of_a_cell_of_the_bare_face": "1 O and 1 Ba", "area_angstrom2": 70.3, "film_principal_strains": [0.0159, 0.0159], "angle_as_laid_between_film_shortest_in_plane_bond_and_face_shortest_repeat_degrees": 0.0, "k_mesh": [3, 3, 1], "electron_barrier_with_HSE06_edges_eV": 2.28, "ceramic_HSE06_gap_on_its_mesh_eV": 4.71, "barrier_range_over_the_middle_atoms_eV": 0.73, "barrier_definition": "The bulk's HSE06 conduction edge, lined up on the electrostatic potential at the slab's middle atoms, less the slab's r²SCAN+rVV10 Fermi level. The range is the span of those atoms' line-ups. That span is between single sites of a thin, relaxed slab, and isn't the mean's error. In 173 test designs the innermost atoms alone moved the mean by at most about 0.25 eV.", "bulk_HSE06_and_r2SCAN_edges_seconds_on_16_CPUs": 10, "structure_relaxed_by_PET_MAD": {"cell_angstrom": [[8.387, 0.0, 0.0], [0.0, 8.387, 0.0], [0.0, 0.0, 25.432]], "elements": ["Ba", "Ba", "Ba", "Ba", "O", "O", "O", "O", "Zr", "Zr", "Zr", "Zr", "O", "O", "O", "O", "O", "O", "O", "O", "Ba", "Ba", "Ba", "Ba", "O", "O", "O", "O", "Zr", "Zr", "Zr", "Zr", "O", "O", "O", "O", "O", "O", "O", "O", "Pd", "Pd", "Pd", "Pd", "Pd", "Pd", "Pd", "Pd", "Pd", "Pd", "Pd", "Pd", "Pd", "Pd", "Pd", "Pd", "Pd", "Pd", "Pd", "Pd", "Pd", "Pd", "Pd", "Pd", "Pd", "Pd", "Pd", "Pd", "Pd", "Pd", "Pd", "Pd", "Pd", "Pd", "Pd", "Pd"], "positions_angstrom": [[8.386, 0.0, 11.496], [8.385, 4.194, 11.582], [4.191, -0.003, 11.582], [4.189, 4.194, 11.625], [2.002, 6.388, 11.711], [1.998, 2.002, 11.709], [6.385, 6.388, 11.711], [6.391, 1.998, 11.71], [2.091, 6.296, 9.657], [2.091, 2.092, 9.655], [6.294, 6.296, 9.657], [6.294, 2.092, 9.657], [0.0, 6.27, 9.546], [0.0, 2.111, 9.543], [4.194, 6.274, 9.657], [4.194, 2.109, 9.659], [2.114, 0.0, 9.547], [2.112, 4.193, 9.659], [6.274, 0.0, 9.546], [6.277, 4.193, 9.66], [0.0, 0.0, 7.491], [0.0, 4.193, 7.491], [4.193, 0.0, 7.491], [4.193, 4.193, 7.491], [2.097, 6.29, 7.491], [2.097, 2.097, 7.491], [6.29, 6.29, 7.491], [6.29, 2.097, 7.491], [2.097, 6.29, 5.516], [2.097, 2.097, 5.516], [6.29, 6.29, 5.516], [6.29, 2.097, 5.516], [8.386, 6.29, 5.502], [8.386, 2.097, 5.502], [4.193, 6.29, 5.502], [4.193, 2.097, 5.502], [2.096, 8.386, 5.5], [2.096, 4.193, 5.5], [6.29, 8.386, 5.5], [6.29, 4.193, 5.5], [9.933, 6.841, 13.784], [9.808, 4.195, 14.331], [9.943, 9.942, 13.784], [6.838, 6.836, 13.784], [6.979, 4.193, 14.333], [6.838, 9.939, 13.785], [12.583, 6.971, 14.336], [12.588, 4.19, 14.482], [12.586, 9.798, 14.336], [11.056, 8.384, 16.029], [11.131, 5.642, 16.159], [11.13, 2.738, 16.159], [8.39, 8.385, 15.635], [8.391, 5.717, 16.027], [8.392, 2.666, 16.028], [5.724, 8.383, 16.029], [5.651, 5.643, 16.16], [5.652, 2.736, 16.16], [9.788, 6.986, 17.986], [9.788, 4.19, 17.986], [9.788, 9.781, 17.986], [6.992, 6.986, 17.986], [6.992, 4.19, 17.986], [6.992, 9.781, 17.986], [12.584, 6.986, 17.986], [12.584, 4.19, 17.986], [12.584, 9.781, 17.986], [11.186, 8.383, 19.932], [11.186, 5.588, 19.932], [11.186, 2.792, 19.932], [8.39, 8.383, 19.932], [8.39, 5.588, 19.932], [8.39, 2.792, 19.932], [5.595, 8.383, 19.932], [5.595, 5.588, 19.932], [5.595, 2.792, 19.932]]}, "structure_relaxed_by_DFT": {"cell_angstrom": [[8.387, 0.0, 0.0], [0.0, 8.387, 0.0], [0.0, 0.0, 25.432]], "elements": ["Ba", "Ba", "Ba", "Ba", "O", "O", "O", "O", "Zr", "Zr", "Zr", "Zr", "O", "O", "O", "O", "O", "O", "O", "O", "Ba", "Ba", "Ba", "Ba", "O", "O", "O", "O", "Zr", "Zr", "Zr", "Zr", "O", "O", "O", "O", "O", "O", "O", "O", "Pd", "Pd", "Pd", "Pd", "Pd", "Pd", "Pd", "Pd", "Pd", "Pd", "Pd", "Pd", "Pd", "Pd", "Pd", "Pd", "Pd", "Pd", "Pd", "Pd", "Pd", "Pd", "Pd", "Pd", "Pd", "Pd", "Pd", "Pd", "Pd", "Pd", "Pd", "Pd", "Pd", "Pd", "Pd", "Pd"], "positions_angstrom": [[8.386, -0.002, 11.458], [8.385, 4.19, 11.544], [4.192, -0.002, 11.544], [4.191, 4.192, 11.563], [2.004, 6.38, 11.7], [2.003, 2.003, 11.701], [6.382, 6.381, 11.7], [6.383, 2.002, 11.701], [2.091, 6.293, 9.633], [2.091, 2.09, 9.633], [6.294, 6.294, 9.633], [6.294, 2.09, 9.633], [-0.001, 6.27, 9.556], [-0.001, 2.114, 9.556], [4.192, 6.273, 9.659], [4.192, 2.111, 9.66], [2.114, -0.001, 9.556], [2.111, 4.192, 9.659], [6.271, -0.001, 9.556], [6.273, 4.192, 9.66], [0.0, 0.0, 7.491], [0.0, 4.193, 7.491], [4.193, 0.0, 7.491], [4.193, 4.193, 7.491], [2.097, 6.29, 7.491], [2.097, 2.097, 7.491], [6.29, 6.29, 7.491], [6.29, 2.097, 7.491], [2.097, 6.29, 5.516], [2.097, 2.097, 5.516], [6.29, 6.29, 5.516], [6.29, 2.097, 5.516], [8.386, 6.29, 5.502], [8.386, 2.097, 5.502], [4.193, 6.29, 5.502], [4.193, 2.097, 5.502], [2.096, 8.386, 5.5], [2.096, 4.193, 5.5], [6.29, 8.386, 5.5], [6.29, 4.193, 5.5], [9.935, 6.834, 13.777], [9.802, 4.188, 14.279], [9.932, 9.927, 13.778], [6.841, 6.835, 13.778], [6.973, 4.189, 14.28], [6.84, 9.929, 13.778], [12.581, 6.97, 14.28], [12.582, 4.191, 14.389], [12.58, 9.799, 14.28], [11.056, 8.384, 15.973], [11.135, 5.636, 16.086], [11.136, 2.745, 16.087], [8.388, 8.383, 15.579], [8.388, 5.715, 15.972], [8.388, 2.664, 15.973], [5.72, 8.384, 15.973], [5.641, 5.636, 16.086], [5.64, 2.745, 16.087], [9.787, 6.986, 17.888], [9.787, 4.191, 17.888], [9.787, 9.782, 17.888], [6.991, 6.986, 17.888], [6.991, 4.191, 17.888], [6.991, 9.782, 17.888], [12.582, 6.986, 17.888], [12.582, 4.191, 17.888], [12.582, 9.782, 17.888], [11.184, 8.384, 19.834], [11.184, 5.589, 19.834], [11.184, 2.793, 19.834], [8.389, 8.384, 19.834], [8.389, 5.589, 19.834], [8.389, 2.793, 19.834], [5.593, 8.384, 19.834], [5.593, 5.589, 19.834], [5.593, 2.793, 19.834]]}, "run_times": ["search of a film's placings with PET-MAD (76 atoms): 47 s on 16 vCPUs (AMD EPYC).", "r²SCAN+rVV10 relaxation of a slab, 5 runs (36 to 76 atoms): 31 to 296 s each on 16 vCPUs (AMD EPYC, Intel Xeon).", "r²SCAN+rVV10 levels of a slab (76 atoms): 63 s on 16 vCPUs (Intel Xeon)."]}